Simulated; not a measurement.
{"formula": "C13H14BrNO3S", "space_group": "P-1", "property": "effective masses", "method": {"name": "r²SCAN+rVV10 without spin–orbit coupling or phonons, as the bare bands' conductivity masses, averaged over each edge's carriers at 300 K", "program": "The DFT code and BoltzTraP2 26.3.1"}, "notes": ["A carrier's mass is the harmonic mean over directions.", "The distance to the next band is the least at one k-point, among the states within 0.1 eV of the edge.", "Coordinates of k are in the reciprocal axes of the conventional cell.", "The remaining notes are on the crystal's structure and ground state.", "In a crystal of molecules, the gap in r²SCAN+rVV10 was typically 35 to 45% narrower than by G₀W₀ in our tests."], "structure": {"cell": {"a": 5.662, "b": 7.377, "c": 15.791, "alpha": 94.04, "beta": 96.93, "gamma": 93.98}, "sites": [["C", "2i", 0.0517, 0.2158, 0.278], ["C", "2i", 0.0889, 0.8024, 0.8981], ["C", "2i", 0.1414, 0.2657, 0.1363], ["C", "2i", 0.179, 0.8525, 0.7548], ["C", "2i", 0.167, 0.8062, 0.9923], ["C", "2i", 0.2126, 0.2748, 0.2239], ["C", "2i", 0.2466, 0.8617, 0.8426], ["C", "2i", 0.2652, 0.7928, 0.3009], ["C", "2i", 0.3112, 0.3794, 0.6967], ["C", "2i", 0.3674, 0.7665, 0.2258], ["C", "2i", 0.3761, 0.7351, 0.3763], ["C", "2i", 0.4139, 0.3513, 0.6217], ["C", "2i", 0.4218, 0.3191, 0.7717], ["H", "2i", 0.0307, 0.8548, 0.0297], ["H", "2i", 0.1, 0.8584, 0.3004], ["H", "2i", 0.1551, 0.6457, 0.4611], ["H", "2i", 0.1621, 0.8729, 0.4526], ["H", "2i", 0.1501, 0.4504, 0.6962], ["H", "2i", 0.2672, 0.3127, 0.0942], ["H", "2i", 0.2024, 0.6693, 1.0109], ["H", "2i", 0.3025, 0.899, 0.712], ["H", "2i", 0.3318, 0.893, 1.0111], ["H", "2i", 0.2817, 0.8111, 0.1667], ["H", "2i", 0.3301, 0.3992, 0.5629], ["H", "2i", 0.392, 0.3257, 0.2504], ["H", "2i", 0.3902, 0.7782, 0.5083], ["H", "2i", 0.4258, 0.9161, 0.8684], ["O", "2i", 0.0083, 0.0685, 0.4195], ["O", "2i", 0.0597, 0.3977, 0.4259], ["O", "2i", 0.3966, 0.2182, 0.402], ["N", "2i", 0.2639, 0.7609, 0.4541], ["S", "2i", 0.1369, 0.2261, 0.3899], ["Br", "2i", 0.2838, 0.3593, 0.8746]], "relaxed_in": "r²SCAN+rVV10", "starting_structure": "a measured one from the Crystallography Open Database"}, "values": {"electron_mass_mₑ": 3.8, "electron_masses_by_direction_mₑ": {"at 17° from a": 1.8, "at 18° from the normal to the ac plane": 4.9, "normal to the ab plane": 47}, "electron_density_of_states_mass_mₑ": 4.1, "effective_density_of_conduction_states_at_300_K_per_cm3": 2.1e+20, "conduction_bottom_at": "zone-boundary point k = (0.5, 0, 0)", "distance_to_the_next_conduction_band_eV": 0.04, "hole_mass_mₑ": 6.1, "hole_masses_by_direction_mₑ": {"at 29° from the normal to the ac plane": 3.1, "at 6° from [11−1]": 6.6, "at 17° from the normal to the bc plane": 49}, "hole_density_of_states_mass_mₑ": 9.0, "effective_density_of_valence_states_at_300_K_per_cm3": 6.8e+20, "valence_top_at": "zone-boundary point k = (0.5, 0, −0.5)", "distance_to_the_next_valence_band_eV": 0.0}, "ground_state": {"method": "r²SCAN+rVV10", "program": "dft", "energy_above_hull_meV_per_atom": 202, "magnetic_order": "none"}, "notes_on_the_results": {"notes": ["The conduction band comes within 0.02 eV of its bottom at the zone-boundary point k = (0.5, 0, −0.5) too.", "The remaining notes are on the crystal's structure and ground state.", "Its volume ends 6% smaller than in the measured structure from which it began. The calculation leaves out thermal and zero-point expansion."], "on_the_method": {"known_error": "We have no test on crystals of molecules or on bands as narrow as its electrons' and holes', whose masses depend strongly on the functional, and whose real carriers often hop as small polarons."}}, "run_times": {"this_property": ["r²SCAN+rVV10 single point with band energies, 6 runs (66 atoms, 16 k-points): from 8 s (bands at 1 k-point) to 60 s (bands at 320 k-points) on 16 vCPUs (AMD EPYC), summing to 3.5 min.", "BoltzTraP2, band interpolation and Boltzmann transport (66 atoms, 14 bands, 472 irreducible k-points): 7 s on 4 vCPUs (AMD EPYC).", "Together these used 57 vCPU-minutes."]}}